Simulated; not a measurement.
{"formula": "Ca2Mn3O8", "space_group": "C2/m", "property": "lattice thermal conductivity", "of": {"temperature_K": 600}, "method": {"name": "the phonons' Boltzmann equation with three-phonon, four-phonon and isotope scattering but none by spins, and wave-like tunnelling between branches, on forces from r²SCAN+U", "program": "The DFT code, phono3py 4.13 and FourPhonon 1.3, with our own scripts for the force constants", "known_error": "In our test of r²SCAN near 300 K on 44 crystals that are bonded in three dimensions, it lay typically 13% above single crystals' measured values and 50% above polycrystals', and one in ten was off by a factor of 2. None of those was a metal or a magnet, or held hydrogen."}, "notes": ["The conductivity is a mean over directions, for the perfect lattice as it is at 0 K, whether or not that survives to this temperature.", "The force constants were fitted to the forces in 108 randomly displaced supercells, with Born charges found by perturbation theory with PBEsol+U, on the crystal as relaxed in that, with a U of 3.9 eV on Mn.", "The forces are those of the ferromagnetic state that was calculated, at 0 K. Heat that the spins carry is left out, and so is their scattering of phonons. That scattering would lower the lattice's part, above all where the spins are disordered. In our test at 300 K, MnF₂, MnO and MnTe, and NiO and Fe₂O₃ with a U, came out at 0.7 to 1.4 times their measured conductivities, but Cr₂O₃ at 3.4 times.", "The strongest bonds set the cubic forces' share, which says little of a loosely held atom.", "The carriers' medians are weighted by the heat that each mode carries, and that of the free path needn't be the product of the other two. These medians follow whichever modes still carry the heat, so more scattering can raise them.", "Branches are counted from the lowest at each wavevector.", "The phonons' mesh has 630 wavevectors, and a listed mode's share of the heat is that of all its equivalent wavevectors together. The modes nearest Γ also stand for the longer waves that the mesh misses, so their shares, and those of the lowest frequencies, depend on the mesh.", "Tunnelling between branches is in the conductivity, and is left out of the shares of the heat and of the medians.", "The grains' walls are taken to scatter every phonon. The values by axis within one grain have the bulk crystal's tunnelling.", "An element's sites are numbered in the order in which the structure lists them.", "The heat capacity and the diffusivity too are the vibrations' alone.", "Wavevectors q are in the reciprocal axes of the conventional cell.", "The remaining notes are on the crystal's structure and ground state.", "In our tests on oxides, the gap in r²SCAN with a U missed measured ones by 0.5 eV on average, and was about as often too wide as too narrow.", "r²SCAN+U can choose the wrong magnetic order, or give one to a crystal that really has none."], "caution": "The crystal's structure or ground state is in some doubt; see the notes after the results.", "structure": {"cell": {"a": 11.019, "b": 5.841, "c": 4.948, "beta": 109.65}, "sites": [["Ca", "4i", 0.2758, 0, 0.8347], ["Mn", "2a", 0, 0, 0], ["Mn", "4h", 0, 0.2588, 0.5], ["O", "4i", 0.0965, 0, 0.4023], ["O", "4i", 0.3973, 0, 0.5421], ["O", "8j", 0.1004, 0.2223, 0.8912]], "relaxed_in": "r²SCAN+U (U = 1.7 eV on Mn)", "starting_structure": "a measured one from the Crystallography Open Database"}, "values": {"conductivity_W_per_m_K": 8.1, "conductivity_by_axis_W_per_m_K": {"a": 6.0, "b": 8.8, "c": 9.7}, "principal_conductivities_W_per_m_K": [5.7, 8.8, 9.7], "isotopically_pure_conductivity_W_per_m_K": 8.1, "conductivity_in_100_nm_grains_W_per_m_K": 5.9, "conductivity_by_axis_within_one_100_nm_grain_W_per_m_K": {"a": 4.3, "b": 6.5, "c": 7.0}, "frequency_below_which_heat_is_carried_in_100_nm_grains_cm-1": {"50%": 111, "90%": 282}, "percent_of_heat_by_the_lowest_three_branches_in_100_nm_grains": 71, "lattice_thermal_diffusivity_mm2_per_s": 2.5, "isochoric_heat_capacity_MJ_per_m3_K": 3.29, "heat_carriers": {"median_free_path_nm": 27, "median_speed_km_per_s": 4.0, "median_lifetime_ps": 5.5, "percent_of_heat_capacity_that_carries_half_the_heat": 0.92}, "frequency_below_which_heat_is_carried_cm-1": {"50%": 91, "90%": 241}, "percent_of_heat_by_frequency_cm-1": {"0 to 50": 19, "50 to 100": 36, "100 to 150": 21, "150 to 200": 9, "200 to 250": 5, "250 to 300": 3, "300 to 350": 1, "350 to 400": 1, "over 400": 4}, "percent_of_heat_by_branch": {"1": 21, "2": 31, "3": 28, "4": 4, "5": 2, "6": 1, "7 to 39": 13}, "modes_that_carry_the_most_heat": [{"branch": 3, "at": "q = (1/5, 0, 0)", "equivalent_wavevectors": 2, "frequency_cm-1": 48, "speed_km_per_s": 7.3, "lifetime_ps": 28, "percent_of_heat": 2.5}, {"branch": 2, "at": "q = (1/5, 0, −1/9)", "equivalent_wavevectors": 2, "frequency_cm-1": 34, "speed_km_per_s": 4.2, "lifetime_ps": 60, "percent_of_heat": 2.3}, {"branch": 3, "at": "q = (0, 1/7, 0)", "equivalent_wavevectors": 2, "frequency_cm-1": 64, "speed_km_per_s": 7.6, "lifetime_ps": 16, "percent_of_heat": 2.3}, {"branch": 3, "at": "q = (0, 0, 1/9)", "equivalent_wavevectors": 2, "frequency_cm-1": 62, "speed_km_per_s": 7.6, "lifetime_ps": 17, "percent_of_heat": 2.1}, {"branch": 3, "at": "q = (0, 1/7, 1/9)", "equivalent_wavevectors": 4, "frequency_cm-1": 91, "speed_km_per_s": 7.7, "lifetime_ps": 9.3, "percent_of_heat": 2.1}, {"branch": 3, "at": "q = (1/5, 1/7, −1/9)", "equivalent_wavevectors": 4, "frequency_cm-1": 88, "speed_km_per_s": 7.4, "lifetime_ps": 10, "percent_of_heat": 2.1}, {"branch": 3, "at": "q = (1/5, 1/7, 0)", "equivalent_wavevectors": 4, "frequency_cm-1": 74, "speed_km_per_s": 7.2, "lifetime_ps": 10, "percent_of_heat": 2.0}, {"branch": 2, "at": "q = (0, 1/7, 0)", "equivalent_wavevectors": 2, "frequency_cm-1": 38, "speed_km_per_s": 4.6, "lifetime_ps": 35, "percent_of_heat": 1.8}], "heat_capacity_weighted_anharmonic_linewidth_percent_of_frequency": 1.8, "cubic_forces_at_classical_thermal_displacements_percent_of_harmonic": 19, "four_phonon_percent_of_heat_carrying_phonons_scattering": 6, "tunnelling_percent_of_conductivity": 6}, "ground_state": {"method": "r²SCAN+U", "program": "dft", "energy_above_hull_meV_per_atom": 0, "magnetic_order": "ferromagnetic", "kind_of_order_is_decided_in_this_method": false}, "notes_on_the_results": {"notes": ["The direction of the lowest principal value lies 3° from the normal to b and c.", "The conductivity would be 6% higher without four-phonon scattering, and unchanged in the relaxation-time approximation.", "Our own correction for the longest sound waves, which phono3py's mesh samples poorly, gives 13% of the conductivity.", "Tunnelling isn't calculated again for the mean values without four-phonon scattering, with one isotope of each element and in grains, but is held at 0.52 W/(m K).", "By the fitted force constants, the lowest optical mode at Γ is 199 cm⁻¹, moving the atoms mostly along b, with 61% of its kinetic energy on Ca, 27% on Mn (27% on Mn2) and 12% on O; and the lowest mode of the waves that double the cell, at the zone-boundary point q = (1, 0, 0), is 81 cm⁻¹, moving the atoms mostly along b, with 59% of its kinetic energy on Mn (43% on Mn2 and 16% on Mn1) and 39% on O (14% on O3 and 13% on O2).", "A separate calculation of its harmonic spectrum, by frozen waves, found no imaginary mode at its own wavevectors.", "The remaining notes are on the crystal's structure and ground state.", "The magnetic order is undecided, since the lowest states are too close to rank with confidence.", "The gap depends on the order: in r²SCAN+U and on the same k-points, another state, with opposed spins and no net moment, has a gap that is 0.08 eV wider."]}, "run_times": {"this_property": ["Drawing of randomly displaced supercells: 3 s on 4 vCPUs (AMD EPYC).", "r²SCAN+U single point, 104 runs (spin-polarised): from 10 s (39 atoms, 2×2×2 k-mesh) to 29 s (65 atoms, 2×2×2 k-mesh) on 16 vCPUs (AMD EPYC), summing to 32 min.", "r²SCAN+U single point, 8 runs (spin-polarised): from 22 s (52 atoms, 3 k-points) to 30 s (52 atoms, 4 k-points) on 4 vCPUs (AMD EPYC), summing to 3.5 min.", "PBEsol+U single point (13 atoms, 60 k-points, spin-polarised): 11 s on 4 vCPUs (AMD EPYC).", "PBEsol+U single point (13 atoms, 270 k-points, spin-polarised): 13 s on 16 vCPUs (AMD EPYC).", "PBEsol+U relaxation (13 atoms, 60 k-points, spin-polarised, 6 steps): 10 s on 16 vCPUs (AMD EPYC).", "PBEsol+U single point with band energies, 3 runs (13 atoms, 270 k-points, spin-polarised): from 11 s (bands at 30 k-points) to 15 s (bands at 60 k-points) on 16 vCPUs (AMD EPYC), summing to 38 s.", "PBEsol+U DFPT permittivity and Born charges with their ground state (13 atoms, 120 k-points, 480-point k-mesh for the field's response in a reduced basis, spin-polarised): 4.3 min on 16 vCPUs (AMD EPYC).", "phono3py and FourPhonon, phonon Boltzmann transport with three-phonon scattering and randomly sampled four-phonon processes, after a fit of force constants to given forces (13 atoms, 630 three-phonon q-points): 7.4 min on 16 vCPUs (AMD EPYC).", "Together these used 12 vCPU-hours."]}}